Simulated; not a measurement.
{"material": "amorphous Ga₀.₅Hf₀.₅O₁.₅N₀.₁₇ on GaN", "family": "amorphous insulators on GaN and silicon carbide", "design": {"channel": "GaN", "host": "Hf", "guest": "Ga", "share": 0.5, "nitrogen": 0.1}, "what": "one periodic stack of amorphous Ga₀.₅Hf₀.₅O₁.₅N₀.₁₇ and GaN(0001), with two interfaces", "formula": "Ga142Hf22H18N128O74", "method": "Quenched from the melt with the learned potential PET-MAD, and partly relaxed in r²SCAN with the channel's inner planes held. The barriers use this stack's line-up, HSE06 edges for the channel, and dielectric-dependent PBE0 edges for the vibrating glass. The channel is two mirrored halves, whose backs are capped with hydrogen and face each other across a gap.", "check_against_measurements": {"summary": "Barriers for holes were compared with 18 photoemission values from three groups, mostly of simple oxides on GaN. A change of insulator within one group's values was 0.63 eV off, against 1.03 eV for predicting no change, but among the metal oxides alone it was hardly better than predicting no change. Barriers for electrons failed the same check (1.6 eV off, no better than no change), and oxynitrides, the interface's own dipole and the other properties are unchecked.", "properties": {"barrier for holes": {"bar": "missed, with an error in a change of 0.63 eV, where 0.5 was allowed and predicting no change gives 1.03", "least_change_taken_as_resolved": "0.65 eV"}}, "failed": {"barrier for electrons": "an error in a change of 1.63 eV, against a bar of 0.50 and 1.60 for predicting no change"}}, "known_limit": "Against 12 measured cases on GaN and SiC, ten of this method's conduction edges were within about 0.8 eV, as often high as low. MgO's was about 3 eV too low, and that of an oxide of Al and Ti 1.5 eV too high. So a change in the barrier for electrons between insulators was no better than predicting none.", "caveats": ["By our own rule, a cell is partly crystallised if its cations' strongest Bragg peak is over half a perfect crystal's. Glassy ones have 0.15 to 0.4 of it, and some lie between.", "The hybrid's gaps of these glasses can miss those of real films by about 2 eV either way. Silica's is 9.9 eV against a measured 8.9 (Afanas'ev and Stesmans, 2000), and MgO's barriers on GaN are 2.3 eV for holes and 0.1 for electrons, against a measured 1.2 and 2.8 (Supardan and colleagues, 2019)."], "against_photoemission": "This very pair wasn't compared. In the check's Ga₂O₃ on GaN, the insulator's conduction edge over the channel's valence edge is 0.38 eV below one group's measured value, and the barrier for holes is within 0.1 eV of one group's measured value. In the check's HfO₂ on GaN, the barrier for holes is 0.31 eV above the median of 2 series of measurements (whose values span 1.3 eV). Nitrogen moves the valence edge, and this design may miss by another amount.", "quench_ps": 13.8, "partly_crystallised": false, "strongest_bragg_peak_of_the_cations": 0.236, "barriers_ev": {"electrons": 1.185, "holes": 0.701}, "r2scan_gap_at_one_k_point_ev": 1.632, "largest_force_left_ev_angstrom": 0.225, "structure_from_learned_potential": {"lattice_angstrom": [[9.567, 5.524, 0.0], [-9.567, 5.524, 0.0], [0.0, 0.0, 46.657]], "sites_fractional": [["Ga", 0.9958, 0.4975, 0.602], ["Ga", 0.1704, 0.8356, 0.6018], ["Ga", 0.9939, 0.0002, 0.6003], ["Ga", 0.1645, 0.3317, 0.6], ["Ga", 0.3331, 0.6651, 0.6005], ["Ga", 0.3343, 0.1657, 0.6021], ["Ga", 0.4997, 0.499, 0.6013], ["Ga", 0.662, 0.8325, 0.6024], ["Ga", 0.4964, 0.999, 0.5999], ["Ga", 0.6651, 0.3345, 0.6002], ["Ga", 0.8333, 0.6661, 0.6003], ["Ga", 0.8283, 0.1655, 0.6026], ["N", 0.1641, 0.665, 0.5889], ["N", 0.3309, 0.9993, 0.5865], ["N", 0.165, 0.1644, 0.5884], ["N", 0.3315, 0.498, 0.587], ["N", 0.4982, 0.8319, 0.587], ["N", 0.4987, 0.3329, 0.5874], ["N", 0.6671, 0.6686, 0.5885], ["N", 0.8276, 0.9996, 0.5877], ["N", 0.6653, 0.1677, 0.5874], ["N", 0.8321, 0.5001, 0.587], ["N", 0.001, 0.8348, 0.5883], ["N", 0.9962, 0.3308, 0.5879], ["Ga", 0.1663, 0.6665, 0.5462], ["Ga", 0.333, 1.0, 0.5454], ["Ga", 0.167, 0.1663, 0.5459], ["Ga", 0.3333, 0.4999, 0.5455], ["Ga", 0.5001, 0.8332, 0.5455], ["Ga", 0.4997, 0.333, 0.5457], ["Ga", 0.6666, 0.6672, 0.5461], ["Ga", 0.832, 0.0001, 0.5458], ["Ga", 0.6669, 0.1668, 0.5456], ["Ga", 0.8333, 0.4997, 0.5454], ["Ga", 0.0007, 0.8337, 0.5459], ["Ga", 0.999, 0.3327, 0.5459], ["N", 0.0, 0.5, 0.532], ["N", 0.1667, 0.8333, 0.532], ["N", 0.0, 0.0, 0.532], ["N", 0.1667, 0.3333, 0.532], ["N", 0.3333, 0.6667, 0.532], ["N", 0.3333, 0.1667, 0.532], ["N", 0.5, 0.5, 0.532], ["N", 0.6667, 0.8333, 0.532], ["N", 0.5, 0.0, 0.532], ["N", 0.6667, 0.3333, 0.532], ["N", 0.8333, 0.6667, 0.532], ["N", 0.8333, 0.1667, 0.532], ["Ga", 0.0, 0.5, 0.49], ["Ga", 0.1667, 0.8333, 0.49], ["Ga", 0.0, 0.0, 0.49], ["Ga", 0.1667, 0.3333, 0.49], ["Ga", 0.3333, 0.6667, 0.49], ["Ga", 0.3333, 0.1667, 0.49], ["Ga", 0.5, 0.5, 0.49], ["Ga", 0.6667, 0.8333, 0.49], ["Ga", 0.5, 0.0, 0.49], ["Ga", 0.6667, 0.3333, 0.49], ["Ga", 0.8333, 0.6667, 0.49], ["Ga", 0.8333, 0.1667, 0.49], ["N", 0.1667, 0.6667, 0.4763], ["N", 0.3333, 1.0, 0.4763], ["N", 0.1667, 0.1667, 0.4763], ["N", 0.3333, 0.5, 0.4763], ["N", 0.5, 0.8333, 0.4763], ["N", 0.5, 0.3333, 0.4763], ["N", 0.6667, 0.6667, 0.4763], ["N", 0.8333, 1.0, 0.4763], ["N", 0.6667, 0.1667, 0.4763], ["N", 0.8333, 0.5, 0.4763], ["N", 0.0, 0.8333, 0.4763], ["N", 1.0, 0.3333, 0.4763], ["Ga", 0.1667, 0.6667, 0.4344], ["Ga", 0.3333, 1.0, 0.4344], ["Ga", 0.1667, 0.1667, 0.4344], ["Ga", 0.3333, 0.5, 0.4344], ["Ga", 0.5, 0.8333, 0.4344], ["Ga", 0.5, 0.3333, 0.4344], ["Ga", 0.6667, 0.6667, 0.4344], ["Ga", 0.8333, 1.0, 0.4344], ["Ga", 0.6667, 0.1667, 0.4344], ["Ga", 0.8333, 0.5, 0.4344], ["Ga", 0.0, 0.8333, 0.4344], ["Ga", 1.0, 0.3333, 0.4344], ["N", 0.0, 0.5, 0.4206], ["N", 0.1667, 0.8333, 0.4206], ["N", 0.0, 0.0, 0.4206], ["N", 0.1667, 0.3333, 0.4206], ["N", 0.3333, 0.6667, 0.4206], ["N", 0.3333, 0.1667, 0.4206], ["N", 0.5, 0.5, 0.4206], ["N", 0.6667, 0.8333, 0.4206], ["N", 0.5, 0.0, 0.4206], ["N", 0.6667, 0.3333, 0.4206], ["N", 0.8333, 0.6667, 0.4206], ["N", 0.8333, 0.1667, 0.4206], ["Ga", 0.0, 0.5, 0.3787], ["Ga", 0.1667, 0.8333, 0.3787], ["Ga", 0.0, 0.0, 0.3787], ["Ga", 0.1667, 0.3333, 0.3787], ["Ga", 0.3333, 0.6667, 0.3787], ["Ga", 0.3333, 0.1667, 0.3787], ["Ga", 0.5, 0.5, 0.3787], ["Ga", 0.6667, 0.8333, 0.3787], ["Ga", 0.5, 0.0, 0.3787], ["Ga", 0.6667, 0.3333, 0.3787], ["Ga", 0.8333, 0.6667, 0.3787], ["Ga", 0.8333, 0.1667, 0.3787], ["N", 0.1667, 0.6667, 0.365], ["N", 0.3333, 1.0, 0.365], ["N", 0.1667, 0.1667, 0.365], ["N", 0.3333, 0.5, 0.365], ["N", 0.5, 0.8333, 0.365], ["N", 0.5, 0.3333, 0.365], ["N", 0.6667, 0.6667, 0.365], ["N", 0.8333, 1.0, 0.365], ["N", 0.6667, 0.1667, 0.365], ["N", 0.8333, 0.5, 0.365], ["N", 0.0, 0.8333, 0.365], ["N", 1.0, 0.3333, 0.365], ["H", 0.3333, 1.0, 0.3431], ["H", 0.1667, 0.1667, 0.3431], ["H", 0.3333, 0.5, 0.3431], ["H", 0.5, 0.8333, 0.3431], ["H", 0.6667, 0.6667, 0.3431], ["H", 0.6667, 0.1667, 0.3431], ["H", 0.8333, 0.5, 0.3431], ["H", 0.0, 0.8333, 0.3431], ["H", 1.0, 0.3333, 0.3431], ["Ga", 0.9999, 0.5001, 0.007], ["Ga", 0.1704, 0.8361, 0.9984], ["Ga", 0.0069, 0.0094, 0.0004], ["Ga", 0.1699, 0.3416, 0.0002], ["Ga", 0.3383, 0.6694, 0.0006], ["Ga", 0.3327, 0.1714, 0.9987], ["Ga", 0.5014, 0.5009, 0.0015], ["Ga", 0.6719, 0.8334, 0.0003], ["Ga", 0.4984, 0.0017, 0.0001], ["Ga", 0.6635, 0.332, 0.0005], ["Ga", 0.8387, 0.6682, 0.0012], ["Ga", 0.8251, 0.1602, 0.997], ["N", 0.1684, 0.6668, 0.014], ["N", 0.3329, 0.0049, 0.0133], ["N", 0.1702, 0.1753, 0.0142], ["N", 0.3362, 0.5037, 0.0145], ["N", 0.5048, 0.8365, 0.0135], ["N", 0.499, 0.3343, 0.0143], ["N", 0.6687, 0.6665, 0.0146], ["N", 0.836, 0.0031, 0.0134], ["N", 0.667, 0.1663, 0.0138], ["N", 0.8322, 0.4969, 0.0149], ["N", 0.0057, 0.8396, 0.0129], ["N", 0.9946, 0.3287, 0.0123], ["Ga", 0.1686, 0.6686, 0.0563], ["Ga", 0.3336, 0.0014, 0.0551], ["Ga", 0.1678, 0.1676, 0.0557], ["Ga", 0.3339, 0.5005, 0.056], ["Ga", 0.5014, 0.8343, 0.0555], ["Ga", 0.4992, 0.3328, 0.0558], ["Ga", 0.6667, 0.6668, 0.056], ["Ga", 0.8337, 0.0007, 0.0553], ["Ga", 0.6671, 0.1663, 0.0553], ["Ga", 0.8314, 0.4992, 0.0568], ["Ga", 0.0014, 0.8348, 0.0552], ["Ga", 0.9987, 0.3302, 0.0558], ["N", 0.0, 0.5, 0.0694], ["N", 0.1667, 0.8333, 0.0694], ["N", 0.0, 0.0, 0.0694], ["N", 0.1667, 0.3333, 0.0694], ["N", 0.3333, 0.6667, 0.0694], ["N", 0.3333, 0.1667, 0.0694], ["N", 0.5, 0.5, 0.0694], ["N", 0.6667, 0.8333, 0.0694], ["N", 0.5, 0.0, 0.0694], ["N", 0.6667, 0.3333, 0.0694], ["N", 0.8333, 0.6667, 0.0694], ["N", 0.8333, 0.1667, 0.0694], ["Ga", 0.0, 0.5, 0.1113], ["Ga", 0.1667, 0.8333, 0.1113], ["Ga", 0.0, 0.0, 0.1113], ["Ga", 0.1667, 0.3333, 0.1113], ["Ga", 0.3333, 0.6667, 0.1113], ["Ga", 0.3333, 0.1667, 0.1113], ["Ga", 0.5, 0.5, 0.1113], ["Ga", 0.6667, 0.8333, 0.1113], ["Ga", 0.5, 0.0, 0.1113], ["Ga", 0.6667, 0.3333, 0.1113], ["Ga", 0.8333, 0.6667, 0.1113], ["Ga", 0.8333, 0.1667, 0.1113], ["N", 0.1667, 0.6667, 0.1251], ["N", 0.3333, 1.0, 0.1251], ["N", 0.1667, 0.1667, 0.1251], ["N", 0.3333, 0.5, 0.1251], ["N", 0.5, 0.8333, 0.1251], ["N", 0.5, 0.3333, 0.1251], ["N", 0.6667, 0.6667, 0.1251], ["N", 0.8333, 1.0, 0.1251], ["N", 0.6667, 0.1667, 0.1251], ["N", 0.8333, 0.5, 0.1251], ["N", 0.0, 0.8333, 0.1251], ["N", 1.0, 0.3333, 0.1251], ["Ga", 0.1667, 0.6667, 0.167], ["Ga", 0.3333, 1.0, 0.167], ["Ga", 0.1667, 0.1667, 0.167], ["Ga", 0.3333, 0.5, 0.167], ["Ga", 0.5, 0.8333, 0.167], ["Ga", 0.5, 0.3333, 0.167], ["Ga", 0.6667, 0.6667, 0.167], ["Ga", 0.8333, 1.0, 0.167], ["Ga", 0.6667, 0.1667, 0.167], ["Ga", 0.8333, 0.5, 0.167], ["Ga", 0.0, 0.8333, 0.167], ["Ga", 1.0, 0.3333, 0.167], ["N", 0.0, 0.5, 0.1807], ["N", 0.1667, 0.8333, 0.1807], ["N", 0.0, 0.0, 0.1807], ["N", 0.1667, 0.3333, 0.1807], ["N", 0.3333, 0.6667, 0.1807], ["N", 0.3333, 0.1667, 0.1807], ["N", 0.5, 0.5, 0.1807], ["N", 0.6667, 0.8333, 0.1807], ["N", 0.5, 0.0, 0.1807], ["N", 0.6667, 0.3333, 0.1807], ["N", 0.8333, 0.6667, 0.1807], ["N", 0.8333, 0.1667, 0.1807], ["Ga", 0.0, 0.5, 0.2227], ["Ga", 0.1667, 0.8333, 0.2227], ["Ga", 0.0, 0.0, 0.2227], ["Ga", 0.1667, 0.3333, 0.2227], ["Ga", 0.3333, 0.6667, 0.2227], ["Ga", 0.3333, 0.1667, 0.2227], ["Ga", 0.5, 0.5, 0.2227], ["Ga", 0.6667, 0.8333, 0.2227], ["Ga", 0.5, 0.0, 0.2227], ["Ga", 0.6667, 0.3333, 0.2227], ["Ga", 0.8333, 0.6667, 0.2227], ["Ga", 0.8333, 0.1667, 0.2227], ["N", 0.1667, 0.6667, 0.2364], ["N", 0.3333, 1.0, 0.2364], ["N", 0.1667, 0.1667, 0.2364], ["N", 0.3333, 0.5, 0.2364], ["N", 0.5, 0.8333, 0.2364], ["N", 0.5, 0.3333, 0.2364], ["N", 0.6667, 0.6667, 0.2364], ["N", 0.8333, 1.0, 0.2364], ["N", 0.6667, 0.1667, 0.2364], ["N", 0.8333, 0.5, 0.2364], ["N", 0.0, 0.8333, 0.2364], ["N", 1.0, 0.3333, 0.2364], ["H", 0.3333, 1.0, 0.2582], ["H", 0.1667, 0.1667, 0.2582], ["H", 0.3333, 0.5, 0.2582], ["H", 0.5, 0.8333, 0.2582], ["H", 0.6667, 0.6667, 0.2582], ["H", 0.6667, 0.1667, 0.2582], ["H", 0.8333, 0.5, 0.2582], ["H", 0.0, 0.8333, 0.2582], ["H", 1.0, 0.3333, 0.2582], ["N", 0.4793, 0.1628, 0.8372], ["Hf", 0.3423, 0.8258, 0.9356], ["Hf", 0.3441, 0.0191, 0.6673], ["O", 0.3421, 0.3505, 0.6932], ["Ga", 0.0621, 0.5574, 0.7035], ["O", 0.4575, 0.9438, 0.8], ["O", 0.7831, 0.1811, 0.8033], ["O", 0.6243, 0.1289, 0.7382], ["O", 0.7109, 0.542, 0.6986], ["O", 0.8584, 0.662, 0.6404], ["O", 0.5777, 0.4607, 0.8652], ["O", 0.5677, 0.7366, 0.7999], ["O", 0.1783, 0.381, 0.961], ["Ga", 0.0944, 0.6313, 0.7651], ["Ga", 0.4621, 0.3176, 0.8443], ["Hf", 0.006, 0.7638, 0.8922], ["Ga", 0.8077, 0.9894, 0.661], ["O", 0.719, 0.8255, 0.9618], ["Hf", 0.5823, 0.9202, 0.8751], ["Hf", 0.9966, 0.3247, 0.665], ["N", 0.1867, 0.6886, 0.7991], ["Hf", 0.8563, 0.9934, 0.9355], ["O", 0.8909, 0.5769, 0.9032], ["O", 0.5092, 0.5091, 0.9605], ["O", 0.1776, 0.1888, 0.74], ["O", 0.3966, 0.4627, 0.7546], ["O", 0.7796, 0.2735, 0.9044], ["Ga", 0.3332, 0.5261, 0.9371], ["O", 0.1765, 0.9446, 0.8001], ["O", 0.5262, 0.3407, 0.737], ["Ga", 0.8592, 0.094, 0.8264], ["Ga", 0.7314, 0.7578, 0.8895], ["Ga", 0.3526, 0.6992, 0.7172], ["O", 0.3458, 0.1524, 0.6405], ["O", 0.3577, 0.6671, 0.6401], ["O", 0.7851, 0.124, 0.9569], ["O", 0.9185, 0.8671, 0.9136], ["O", 0.4482, 0.6159, 0.6975], ["O", 0.7399, 0.9813, 0.7526], ["Ga", 0.1984, 0.3779, 0.8268], ["Hf", 0.5252, 0.5034, 0.7175], ["Ga", 0.4833, 0.8361, 0.6577], ["N", 0.4258, 0.8653, 0.6943], ["O", 0.3603, 0.6766, 0.9612], ["O", 0.4808, 0.7922, 0.7462], ["Hf", 0.4791, 0.3628, 0.78], ["Hf", 0.3866, 0.7504, 0.8119], ["Ga", 0.3748, 0.0472, 0.8071], ["O", 0.2756, 0.5572, 0.8403], ["O", 0.7494, 0.003, 0.6981], ["O", 0.3227, 0.3663, 0.9188], ["O", 0.9124, 0.466, 0.7723], ["O", 0.1599, 0.3403, 0.6403], ["N", 0.7414, 0.0954, 0.8571], ["O", 0.6789, 0.337, 0.641], ["O", 0.357, 0.1568, 0.7775], ["Hf", 0.8753, 0.7379, 0.7242], ["Hf", 0.7378, 0.7389, 0.8253], ["O", 0.3442, 0.6593, 0.9084], ["O", 0.5051, 0.9849, 0.9079], ["Ga", 0.8958, 0.0628, 0.7267], ["O", 0.5328, 0.1685, 0.6861], ["O", 0.1663, 0.5, 0.6817], ["O", 0.6336, 0.5232, 0.8055], ["O", 0.3981, 0.8166, 0.8531], ["Hf", 0.6297, 0.162, 0.9346], ["O", 0.6513, 0.6005, 0.9113], ["Ga", 0.1848, 0.1777, 0.6992], ["Hf", 0.1714, 0.3698, 0.7504], ["Hf", 0.2198, 0.6476, 0.874], ["Ga", 0.0899, 0.7676, 0.817], ["O", 0.9509, 0.9722, 0.6401], ["O", 0.6503, 0.8437, 0.6431], ["O", 0.3458, 0.3393, 0.8191], ["N", 0.816, 0.1581, 0.6447], ["O", 0.9671, 0.4714, 0.6412], ["O", 0.4899, 0.9945, 0.9608], ["Hf", 0.7885, 0.2499, 0.7648], ["Hf", 0.3392, 0.4918, 0.6623], ["O", 0.8338, 0.6359, 0.9635], ["Hf", 0.0048, 0.8466, 0.6616], ["O", 0.702, 0.9026, 0.9059], ["O", 0.2005, 0.8215, 0.9611], ["O", 0.1964, 0.7858, 0.9043], ["O", 0.4876, 0.4946, 0.6399], ["Ga", 0.5888, 0.956, 0.7216], ["N", 0.1734, 0.5716, 0.7355], ["O", 0.8659, 0.834, 0.6901], ["O", 0.9898, 0.6741, 0.6917], ["O", 0.0267, 0.0665, 0.9618], ["O", 0.1444, 0.3704, 0.7894], ["O", 0.9661, 0.9428, 0.7397], ["O", 0.1774, 0.8539, 0.6423], ["O", 0.9521, 0.2447, 0.7441], ["Ga", 0.6676, 0.1992, 0.8371], ["O", 0.851, 0.7461, 0.8622], ["O", 0.3114, 0.0269, 0.7275], ["O", 0.5516, 0.2818, 0.912], ["O", 0.0732, 0.4574, 0.8845], ["O", 0.1613, 0.0142, 0.6836], ["O", 0.3157, 0.2002, 0.9594], ["O", 0.0476, 0.7668, 0.7488], ["Ga", 0.1652, 0.2278, 0.9407], ["O", 0.6506, 0.3185, 0.7828], ["Hf", 0.8129, 0.4977, 0.6669], ["Ga", 0.6336, 0.7967, 0.7636], ["Ga", 0.4928, 0.1696, 0.7252], ["Hf", 0.716, 0.4281, 0.8867], ["O", 0.0977, 0.734, 0.8555], ["Ga", 0.4652, 0.3393, 0.9382], ["Hf", 0.7946, 0.481, 0.8074], ["O", 0.6228, 0.2989, 0.9625], ["O", 0.0278, 0.2401, 0.8437], ["O", 0.6301, 0.7727, 0.8576], ["O", 0.8893, 0.3953, 0.6929], ["O", 0.899, 0.6927, 0.8088], ["O", 0.0192, 0.1787, 0.692], ["Ga", 0.6964, 0.6524, 0.9481], ["Ga", 0.6457, 0.1614, 0.655], ["N", 0.7832, 0.3918, 0.8463], ["Hf", 0.9348, 0.2631, 0.8829], ["Hf", 0.1678, 0.9977, 0.7564], ["O", 0.0017, 0.1745, 0.9126], ["N", 0.4908, 0.9969, 0.6402], ["O", 0.8507, 0.9354, 0.814], ["O", 0.6825, 0.6771, 0.7431]]}, "structure_after_r2scan": {"lattice_angstrom": [[9.567, 5.524, 0.0], [-9.567, 5.524, 0.0], [0.0, 0.0, 46.657]], "sites_fractional": [["Ga", 0.9955, 0.4972, 0.6021], ["Ga", 0.1706, 0.8355, 0.6021], ["Ga", 0.9939, 0.9999, 0.6003], ["Ga", 0.1644, 0.3319, 0.6], ["Ga", 0.3334, 0.6652, 0.6006], ["Ga", 0.3346, 0.1652, 0.6027], ["Ga", 0.4992, 0.4987, 0.6013], ["Ga", 0.6622, 0.8327, 0.6023], ["Ga", 0.4957, 0.9985, 0.6001], ["Ga", 0.6648, 0.3343, 0.6002], ["Ga", 0.8331, 0.6655, 0.6004], ["Ga", 0.8279, 0.1652, 0.6025], ["N", 0.1642, 0.665, 0.5889], ["N", 0.3305, 0.9991, 0.5866], ["N", 0.1653, 0.1645, 0.5885], ["N", 0.3314, 0.4982, 0.587], ["N", 0.4983, 0.8318, 0.5869], ["N", 0.4984, 0.3325, 0.5875], ["N", 0.6671, 0.6684, 0.5884], ["N", 0.8278, 0.9995, 0.5875], ["N", 0.6649, 0.1675, 0.5873], ["N", 0.832, 0.4998, 0.587], ["N", 0.001, 0.8343, 0.5883], ["N", 0.9961, 0.3309, 0.5878], ["Ga", 0.1663, 0.6666, 0.5463], ["Ga", 0.3329, 0.0, 0.5455], ["Ga", 0.1672, 0.1664, 0.5461], ["Ga", 0.3333, 0.4999, 0.5455], ["Ga", 0.5001, 0.8333, 0.5456], ["Ga", 0.4995, 0.3329, 0.5458], ["Ga", 0.6666, 0.6672, 0.5461], ["Ga", 0.832, 0.0001, 0.5458], ["Ga", 0.6668, 0.1668, 0.5457], ["Ga", 0.8333, 0.4998, 0.5455], ["Ga", 0.0008, 0.8336, 0.546], ["Ga", 0.999, 0.3328, 0.546], ["N", 0.0, 0.5, 0.532], ["N", 0.1667, 0.8333, 0.532], ["N", 0.0, 0.0, 0.532], ["N", 0.1667, 0.3333, 0.532], ["N", 0.3333, 0.6667, 0.532], ["N", 0.3333, 0.1667, 0.532], ["N", 0.5, 0.5, 0.532], ["N", 0.6667, 0.8333, 0.532], ["N", 0.5, 0.0, 0.532], ["N", 0.6667, 0.3333, 0.532], ["N", 0.8333, 0.6667, 0.532], ["N", 0.8333, 0.1667, 0.532], ["Ga", 0.0, 0.5, 0.49], ["Ga", 0.1667, 0.8333, 0.49], ["Ga", 0.0, 0.0, 0.49], ["Ga", 0.1667, 0.3333, 0.49], ["Ga", 0.3333, 0.6667, 0.49], ["Ga", 0.3333, 0.1667, 0.49], ["Ga", 0.5, 0.5, 0.49], ["Ga", 0.6667, 0.8333, 0.49], ["Ga", 0.5, 0.0, 0.49], ["Ga", 0.6667, 0.3333, 0.49], ["Ga", 0.8333, 0.6667, 0.49], ["Ga", 0.8333, 0.1667, 0.49], ["N", 0.1667, 0.6667, 0.4763], ["N", 0.3333, 1.0, 0.4763], ["N", 0.1667, 0.1667, 0.4763], ["N", 0.3333, 0.5, 0.4763], ["N", 0.5, 0.8333, 0.4763], ["N", 0.5, 0.3333, 0.4763], ["N", 0.6667, 0.6667, 0.4763], ["N", 0.8333, 1.0, 0.4763], ["N", 0.6667, 0.1667, 0.4763], ["N", 0.8333, 0.5, 0.4763], ["N", 0.0, 0.8333, 0.4763], ["N", 1.0, 0.3333, 0.4763], ["Ga", 0.1667, 0.6667, 0.4344], ["Ga", 0.3333, 1.0, 0.4344], ["Ga", 0.1667, 0.1667, 0.4344], ["Ga", 0.3333, 0.5, 0.4344], ["Ga", 0.5, 0.8333, 0.4344], ["Ga", 0.5, 0.3333, 0.4344], ["Ga", 0.6667, 0.6667, 0.4344], ["Ga", 0.8333, 1.0, 0.4344], ["Ga", 0.6667, 0.1667, 0.4344], ["Ga", 0.8333, 0.5, 0.4344], ["Ga", 0.0, 0.8333, 0.4344], ["Ga", 1.0, 0.3333, 0.4344], ["N", 0.0, 0.5, 0.4206], ["N", 0.1667, 0.8333, 0.4206], ["N", 0.0, 0.0, 0.4206], ["N", 0.1667, 0.3333, 0.4206], ["N", 0.3333, 0.6667, 0.4206], ["N", 0.3333, 0.1667, 0.4206], ["N", 0.5, 0.5, 0.4206], ["N", 0.6667, 0.8333, 0.4206], ["N", 0.5, 0.0, 0.4206], ["N", 0.6667, 0.3333, 0.4206], ["N", 0.8333, 0.6667, 0.4206], ["N", 0.8333, 0.1667, 0.4206], ["Ga", 0.0, 0.5, 0.3787], ["Ga", 0.1667, 0.8333, 0.3787], ["Ga", 0.0, 0.0, 0.3787], ["Ga", 0.1667, 0.3333, 0.3787], ["Ga", 0.3333, 0.6667, 0.3787], ["Ga", 0.3333, 0.1667, 0.3787], ["Ga", 0.5, 0.5, 0.3787], ["Ga", 0.6667, 0.8333, 0.3787], ["Ga", 0.5, 0.0, 0.3787], ["Ga", 0.6667, 0.3333, 0.3787], ["Ga", 0.8333, 0.6667, 0.3787], ["Ga", 0.8333, 0.1667, 0.3787], ["N", 0.1667, 0.6667, 0.365], ["N", 0.3333, 1.0, 0.365], ["N", 0.1667, 0.1667, 0.365], ["N", 0.3333, 0.5, 0.365], ["N", 0.5, 0.8333, 0.365], ["N", 0.5, 0.3333, 0.365], ["N", 0.6667, 0.6667, 0.365], ["N", 0.8333, 1.0, 0.365], ["N", 0.6667, 0.1667, 0.365], ["N", 0.8333, 0.5, 0.365], ["N", 0.0, 0.8333, 0.365], ["N", 1.0, 0.3333, 0.365], ["H", 0.3333, 1.0, 0.3431], ["H", 0.1667, 0.1667, 0.3431], ["H", 0.3333, 0.5, 0.3431], ["H", 0.5, 0.8333, 0.3431], ["H", 0.6667, 0.6667, 0.3431], ["H", 0.6667, 0.1667, 0.3431], ["H", 0.8333, 0.5, 0.3431], ["H", 0.0, 0.8333, 0.3431], ["H", 1.0, 0.3333, 0.3431], ["Ga", 0.0017, 0.5001, 0.0062], ["Ga", 0.1714, 0.8338, 0.9985], ["Ga", 0.0081, 0.0096, 0.0001], ["Ga", 0.1725, 0.3417, 0.9991], ["Ga", 0.3409, 0.6676, 0.999], ["Ga", 0.3329, 0.1696, 0.9988], ["Ga", 0.502, 0.4992, 0.0016], ["Ga", 0.6725, 0.8345, 0.0007], ["Ga", 0.4981, 0.9997, 0.9999], ["Ga", 0.6634, 0.3303, 1.0], ["Ga", 0.8373, 0.6669, 0.0002], ["Ga", 0.8259, 0.1601, 0.9971], ["N", 0.1713, 0.6652, 0.0138], ["N", 0.3333, 0.0033, 0.0134], ["N", 0.1714, 0.1751, 0.0143], ["N", 0.3375, 0.5034, 0.0144], ["N", 0.5045, 0.8354, 0.0135], ["N", 0.4998, 0.3327, 0.0144], ["N", 0.6691, 0.6665, 0.0146], ["N", 0.8376, 0.0036, 0.0137], ["N", 0.667, 0.1651, 0.0136], ["N", 0.8333, 0.4967, 0.0142], ["N", 0.0054, 0.8378, 0.0124], ["N", 0.9965, 0.3287, 0.012], ["Ga", 0.1691, 0.6683, 0.056], ["Ga", 0.3336, 0.0012, 0.0551], ["Ga", 0.168, 0.168, 0.0555], ["Ga", 0.3339, 0.5005, 0.0558], ["Ga", 0.501, 0.8339, 0.0553], ["Ga", 0.4992, 0.3326, 0.0557], ["Ga", 0.6666, 0.6667, 0.0558], ["Ga", 0.834, 0.0008, 0.0553], ["Ga", 0.6669, 0.1661, 0.0551], ["Ga", 0.8315, 0.4992, 0.0563], ["Ga", 0.0012, 0.8345, 0.0548], ["Ga", 0.9991, 0.3303, 0.0554], ["N", 0.0, 0.5, 0.0694], ["N", 0.1667, 0.8333, 0.0694], ["N", 0.0, 0.0, 0.0694], ["N", 0.1667, 0.3333, 0.0694], ["N", 0.3333, 0.6667, 0.0694], ["N", 0.3333, 0.1667, 0.0694], ["N", 0.5, 0.5, 0.0694], ["N", 0.6667, 0.8333, 0.0694], ["N", 0.5, 0.0, 0.0694], ["N", 0.6667, 0.3333, 0.0694], ["N", 0.8333, 0.6667, 0.0694], ["N", 0.8333, 0.1667, 0.0694], ["Ga", 0.0, 0.5, 0.1113], ["Ga", 0.1667, 0.8333, 0.1113], ["Ga", 0.0, 0.0, 0.1113], ["Ga", 0.1667, 0.3333, 0.1113], ["Ga", 0.3333, 0.6667, 0.1113], ["Ga", 0.3333, 0.1667, 0.1113], ["Ga", 0.5, 0.5, 0.1113], ["Ga", 0.6667, 0.8333, 0.1113], ["Ga", 0.5, 0.0, 0.1113], ["Ga", 0.6667, 0.3333, 0.1113], ["Ga", 0.8333, 0.6667, 0.1113], ["Ga", 0.8333, 0.1667, 0.1113], ["N", 0.1667, 0.6667, 0.1251], ["N", 0.3333, 1.0, 0.1251], ["N", 0.1667, 0.1667, 0.1251], ["N", 0.3333, 0.5, 0.1251], ["N", 0.5, 0.8333, 0.1251], ["N", 0.5, 0.3333, 0.1251], ["N", 0.6667, 0.6667, 0.1251], ["N", 0.8333, 1.0, 0.1251], ["N", 0.6667, 0.1667, 0.1251], ["N", 0.8333, 0.5, 0.1251], ["N", 0.0, 0.8333, 0.1251], ["N", 1.0, 0.3333, 0.1251], ["Ga", 0.1667, 0.6667, 0.167], ["Ga", 0.3333, 1.0, 0.167], ["Ga", 0.1667, 0.1667, 0.167], ["Ga", 0.3333, 0.5, 0.167], ["Ga", 0.5, 0.8333, 0.167], ["Ga", 0.5, 0.3333, 0.167], ["Ga", 0.6667, 0.6667, 0.167], ["Ga", 0.8333, 1.0, 0.167], ["Ga", 0.6667, 0.1667, 0.167], ["Ga", 0.8333, 0.5, 0.167], ["Ga", 0.0, 0.8333, 0.167], ["Ga", 1.0, 0.3333, 0.167], ["N", 0.0, 0.5, 0.1807], ["N", 0.1667, 0.8333, 0.1807], ["N", 0.0, 0.0, 0.1807], ["N", 0.1667, 0.3333, 0.1807], ["N", 0.3333, 0.6667, 0.1807], ["N", 0.3333, 0.1667, 0.1807], ["N", 0.5, 0.5, 0.1807], ["N", 0.6667, 0.8333, 0.1807], ["N", 0.5, 0.0, 0.1807], ["N", 0.6667, 0.3333, 0.1807], ["N", 0.8333, 0.6667, 0.1807], ["N", 0.8333, 0.1667, 0.1807], ["Ga", 0.0, 0.5, 0.2227], ["Ga", 0.1667, 0.8333, 0.2227], ["Ga", 0.0, 0.0, 0.2227], ["Ga", 0.1667, 0.3333, 0.2227], ["Ga", 0.3333, 0.6667, 0.2227], ["Ga", 0.3333, 0.1667, 0.2227], ["Ga", 0.5, 0.5, 0.2227], ["Ga", 0.6667, 0.8333, 0.2227], ["Ga", 0.5, 0.0, 0.2227], ["Ga", 0.6667, 0.3333, 0.2227], ["Ga", 0.8333, 0.6667, 0.2227], ["Ga", 0.8333, 0.1667, 0.2227], ["N", 0.1667, 0.6667, 0.2364], ["N", 0.3333, 1.0, 0.2364], ["N", 0.1667, 0.1667, 0.2364], ["N", 0.3333, 0.5, 0.2364], ["N", 0.5, 0.8333, 0.2364], ["N", 0.5, 0.3333, 0.2364], ["N", 0.6667, 0.6667, 0.2364], ["N", 0.8333, 1.0, 0.2364], ["N", 0.6667, 0.1667, 0.2364], ["N", 0.8333, 0.5, 0.2364], ["N", 0.0, 0.8333, 0.2364], ["N", 1.0, 0.3333, 0.2364], ["H", 0.3333, 1.0, 0.2582], ["H", 0.1667, 0.1667, 0.2582], ["H", 0.3333, 0.5, 0.2582], ["H", 0.5, 0.8333, 0.2582], ["H", 0.6667, 0.6667, 0.2582], ["H", 0.6667, 0.1667, 0.2582], ["H", 0.8333, 0.5, 0.2582], ["H", 0.0, 0.8333, 0.2582], ["H", 1.0, 0.3333, 0.2582], ["N", 0.4865, 0.1758, 0.8343], ["Hf", 0.3373, 0.8154, 0.9348], ["Hf", 0.3435, 0.0176, 0.6686], ["O", 0.3417, 0.3513, 0.6931], ["Ga", 0.0628, 0.5568, 0.7035], ["O", 0.4569, 0.9428, 0.801], ["O", 0.7877, 0.181, 0.8004], ["O", 0.6259, 0.1285, 0.7376], ["O", 0.7116, 0.5413, 0.6988], ["O", 0.8577, 0.6598, 0.6402], ["O", 0.5847, 0.457, 0.8688], ["O", 0.5642, 0.7324, 0.7997], ["O", 0.1921, 0.3833, 0.9607], ["Ga", 0.0986, 0.6333, 0.7647], ["Ga", 0.4749, 0.3339, 0.843], ["Hf", 0.9928, 0.7527, 0.8924], ["Ga", 0.8092, 0.9896, 0.6606], ["O", 0.7216, 0.8333, 0.9625], ["Hf", 0.5793, 0.921, 0.8738], ["Hf", 0.9956, 0.323, 0.6651], ["N", 0.1846, 0.6886, 0.7994], ["Hf", 0.8593, 0.9946, 0.9357], ["O", 0.8613, 0.5665, 0.9029], ["O", 0.5123, 0.5006, 0.9612], ["O", 0.178, 0.1875, 0.7394], ["O", 0.3971, 0.4602, 0.7546], ["O", 0.7764, 0.2544, 0.903], ["Ga", 0.3734, 0.5385, 0.9337], ["O", 0.1742, 0.9441, 0.7996], ["O", 0.5254, 0.3399, 0.7362], ["Ga", 0.8572, 0.0906, 0.8242], ["Ga", 0.7225, 0.7618, 0.8897], ["Ga", 0.3545, 0.7006, 0.7171], ["O", 0.347, 0.1506, 0.641], ["O", 0.3579, 0.667, 0.6401], ["O", 0.7867, 0.1255, 0.9572], ["O", 0.9028, 0.8499, 0.9158], ["O", 0.4487, 0.616, 0.6974], ["O", 0.7424, 0.9799, 0.7519], ["Ga", 0.1967, 0.3735, 0.826], ["Hf", 0.5269, 0.5051, 0.7176], ["Ga", 0.4847, 0.8365, 0.6576], ["N", 0.4285, 0.866, 0.6941], ["O", 0.3744, 0.6772, 0.9599], ["O", 0.4829, 0.7928, 0.746], ["Hf", 0.4791, 0.357, 0.7796], ["Hf", 0.3837, 0.7477, 0.8122], ["Ga", 0.3719, 0.0462, 0.807], ["O", 0.2706, 0.5515, 0.8401], ["O", 0.7511, 0.0031, 0.6976], ["O", 0.334, 0.3614, 0.9186], ["O", 0.9157, 0.47, 0.7704], ["O", 0.1591, 0.3421, 0.64], ["N", 0.7367, 0.0914, 0.854], ["O", 0.6792, 0.3368, 0.6407], ["O", 0.3585, 0.1517, 0.7758], ["Hf", 0.8755, 0.7364, 0.7239], ["Hf", 0.7332, 0.7359, 0.8253], ["O", 0.3391, 0.654, 0.9071], ["O", 0.4979, 0.9755, 0.9076], ["Ga", 0.8976, 0.0617, 0.7262], ["O", 0.5357, 0.1704, 0.6857], ["O", 0.1656, 0.498, 0.6818], ["O", 0.6277, 0.5128, 0.8077], ["O", 0.3896, 0.8119, 0.8532], ["Hf", 0.6266, 0.1497, 0.9344], ["O", 0.5965, 0.6332, 0.9145], ["Ga", 0.1859, 0.1775, 0.6988], ["Hf", 0.1745, 0.3701, 0.7498], ["Hf", 0.2116, 0.6395, 0.8736], ["Ga", 0.0868, 0.7676, 0.8171], ["O", 0.9505, 0.9704, 0.6397], ["O", 0.6515, 0.8444, 0.6427], ["O", 0.346, 0.3389, 0.8186], ["N", 0.816, 0.1577, 0.6443], ["O", 0.9666, 0.4701, 0.6412], ["O", 0.487, 0.9873, 0.9606], ["Hf", 0.7935, 0.2543, 0.7626], ["Hf", 0.3386, 0.4918, 0.6623], ["O", 0.8225, 0.6306, 0.9626], ["Hf", 0.0041, 0.8447, 0.6614], ["O", 0.7228, 0.9329, 0.9029], ["O", 0.1997, 0.8099, 0.9617], ["O", 0.1802, 0.7678, 0.9051], ["O", 0.4856, 0.4931, 0.6398], ["Ga", 0.5917, 0.9557, 0.7213], ["N", 0.1765, 0.572, 0.7353], ["O", 0.8646, 0.8313, 0.6898], ["O", 0.9904, 0.6736, 0.6915], ["O", 0.0297, 0.0679, 0.9618], ["O", 0.1434, 0.3685, 0.7887], ["O", 0.9687, 0.9424, 0.7389], ["O", 0.1778, 0.8525, 0.6424], ["O", 0.9557, 0.2459, 0.7426], ["Ga", 0.6683, 0.1953, 0.8328], ["O", 0.8446, 0.752, 0.8631], ["O", 0.3128, 0.0279, 0.7249], ["O", 0.5507, 0.2672, 0.9116], ["O", 0.0599, 0.4472, 0.8826], ["O", 0.1581, 0.0129, 0.683], ["O", 0.3159, 0.1914, 0.9596], ["O", 0.0523, 0.7691, 0.7482], ["Ga", 0.172, 0.2311, 0.9403], ["O", 0.6548, 0.3221, 0.7807], ["Hf", 0.8117, 0.4958, 0.6669], ["Ga", 0.6348, 0.7972, 0.7639], ["Ga", 0.4952, 0.1701, 0.7247], ["Hf", 0.7173, 0.4004, 0.8842], ["O", 0.0866, 0.7276, 0.8557], ["Ga", 0.4695, 0.3263, 0.9389], ["Hf", 0.7974, 0.4821, 0.8058], ["O", 0.6186, 0.2904, 0.9622], ["O", 0.0268, 0.2304, 0.8426], ["O", 0.6224, 0.772, 0.8571], ["O", 0.8895, 0.3946, 0.6931], ["O", 0.8949, 0.6931, 0.8089], ["O", 0.0196, 0.1769, 0.6911], ["Ga", 0.6917, 0.6584, 0.9475], ["Ga", 0.6456, 0.1605, 0.6548], ["N", 0.7882, 0.3871, 0.8434], ["Hf", 0.9354, 0.2498, 0.8817], ["Hf", 0.1692, 0.9952, 0.7552], ["O", 0.0117, 0.1746, 0.9125], ["N", 0.4907, 0.9961, 0.6402], ["O", 0.8448, 0.9292, 0.8125], ["O", 0.684, 0.6763, 0.7435]]}, "definitions": "The barrier for holes is the channel's valence edge less the insulator's, and that for electrons is the insulator's conduction edge less the channel's. By our own rule, the glass's valence edge passes over one filled level for every 20 anions, which in oxides usually puts it 0.2 to 0.7 eV under the highest, and with nitrogen can put it further. Its conduction edge passes over up to as many empty levels that are spread over fewer than ten atoms.", "run_times": ["r²SCAN and HSE06 on the channel's crystal (4 atoms): 11 s on 16 vCPUs (Intel Xeon).", "melt, quench and vibrations of the glass with PET-MAD, 6 runs (112 atoms): 1,540 to 2,683 s each on 4 vCPUs (AMD EPYC, Intel Xeon).", "r²SCAN relaxation of the glass in the DFT code, 6 runs (112 atoms): 340 to 745 s each on 16 vCPUs (AMD EPYC, Intel Xeon).", "levels of the glass in the DFT code, once with HSE06 and twice with dielectric-dependent PBE0, 6 runs (112 atoms): 468 to 1,020 s each on 16 vCPUs (AMD EPYC).", "melt and quench of the insulator on the channel with PET-MAD, 10 runs (294 atoms): 734 to 3,215 s each on 16 vCPUs (AMD EPYC, Intel Xeon).", "r²SCAN relaxation of the stack in the DFT code, 10 runs (384 atoms): 381 to 881 s each on 16 vCPUs (AMD EPYC, Intel Xeon)."]}